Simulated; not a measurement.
{"formula": "MgVN2", "space_group": "P2/c", "property": "surface energy and band edges", "of": {"face": "(1 1 0)", "termination": "N, with Mg at 0.60 Å beneath it as cut"}, "method": {"name": "r²SCAN on a slab, with HSE06 for the band edges that are marked so", "program": "dft", "known_error": "Magnets with a gap are untested, and on ten faces of other crystals ionisation energies were on average 0.8 eV too low in r²SCAN and 0.4 eV off in HSE06, and up to 1.7 and 1.1 too low."}, "notes": ["The slab was started in the crystal's magnetic order, and no other was tried at the face.", "The band edges are the crystal's own, and leave out the face's states in the gap.", "The moments are sizes, for each element's outermost atoms, however deep those lie. Each is within a sphere whose radius is about 0.4 of its atom's shortest bond, so a change in that bond at the face changes the value by that alone.", "The cut parts a slightly buckled plane of atoms, and a face that ends in the whole plane can have very different values.", "The slab's atoms weren't shaken in DFT, so any distortion that orders the orbitals at the face may have been missed. In our tests with a U on six faces whose ions have a choice of orbitals, shaking lowered two surface energies, by 12 and 23%.", "The slab is bare and stoichiometric. A learned potential (PET-OMat) chose its cut and starting positions, from which r²SCAN relaxed it, with its middle held. A reconstruction may have been missed.", "The remaining notes are on the crystal's structure and ground state.", "r²SCAN can choose the wrong magnetic order, or give one to a crystal that really has none."], "caution": "Some of these results are doubtful; see the notes after them.", "values": {"surface_energy_J_per_m2": 1.8, "ionisation_energy_eV": 3.94, "electron_affinity_eV": 3.79, "ionisation_energy_hse06_eV": 4.84, "electron_affinity_hse06_eV": 3.35, "filled_surface_states_above_valence_top_eV": 0.16, "tensile_surface_stress_averaged_over_directions_N_per_m": 0.0, "outer_atoms_move_out_from_slab_middle_A": {"N": -0.09}, "moment_within_spheres_of_topmost_atoms_μB": {"V": 0.55}, "their_moment_within_spheres_in_the_crystal_μB": {"V": 0.71}}, "structure": {"cell": {"a": 5.277, "b": 2.952, "c": 5.102, "beta": 109.02}, "sites": [["Mg", "2e", 0, 0.2342, 0.25], ["V", "2f", 0.5, 0.6773, 0.25], ["N", "4g", 0.2683, 0.2615, 0.0075]], "relaxed_in": "r²SCAN", "starting_structure": "a calculated one from the Alexandria database", "slab": {"atoms": 112, "thickness_A": 17.8, "surface_cell": {"a": 5.1, "b": 11.71, "gamma": 98.2}}}, "ground_state": {"method": "r²SCAN", "program": "dft", "energy_above_hull_meV_per_atom": 28, "magnetic_order": "antiferromagnetic"}, "notes_on_the_results": {"notes": ["Relaxed in a learned potential, the crystal itself gains a little by distorting, which may have lowered this surface energy by up to 0.09 J/m².", "In HSE06 the crystal and the slab may have their open shells in different states, so its band edges are less sure.", "The cut breaks 20.3 Mg–N (2.16 to 2.18 Å) and 13.5 V–N (2.24 Å) bonds per nm², besides 13.5 V–V (2.95 to 3.18 Å) contacts, for the two new faces together.", "The remaining notes are on the crystal's structure and ground state.", "The crystal's relaxation began in space group R-3m with 4 atoms in the primitive cell, and didn't keep that symmetry.", "The pattern of the opposed spins is in doubt, since the order that was lowest in rougher runs seems to lack a change of structure by which the ground state gained.", "Against the structure on which the magnetic orders were first compared, the lowest one's relaxation shifts atoms by up to 0.21 Å.", "Calculated moments can open a gap as narrow as this crystal's in one that is really a metal, as r²SCAN's do in TaSe₂, though a real gap may also be wider."]}, "run_times": {"this_property": ["The learned potential PET-OMat, first guess at the structure, which DFT may not use (16 atoms): 10 s on 4 vCPUs (AMD EPYC).", "The learned potential PET-OMat, screening and relaxations of candidate slabs, 4 runs: from 48 s (at most 96 atoms, 1 face) to 4.1 min (at most 96 atoms, 12 faces) on 16 vCPUs (AMD EPYC), summing to 7.1 min.", "r²SCAN relaxation in a fixed cell, 7 runs (spin-polarised, cell with vacuum): from 89 s (48 atoms, 42 k-points, 5 steps) to 6.3 min (112 atoms, 10 k-points, 7 steps) on 16 vCPUs, summing to 24 min.", "r²SCAN single point, 12 runs (spin-polarised): from 8 s (16 atoms, 256 k-points) to 7.3 min (80 atoms, 90 k-points, cell with vacuum) on 16 vCPUs, summing to 24 min.", "HSE06 single point with band energies, 2 runs (16 atoms, 48 k-points, bands at 7 k-points, spin-polarised): 23 to 45 s each on 16 vCPUs (AMD EPYC).", "PBEsol+U single point, 6 runs (16 atoms, 20 k-points, spin-polarised): 5 to 12 s each on 4 vCPUs (AMD EPYC), summing to 52 s.", "PBEsol+U search for the lowest filling of the orbitals (16 atoms, 20 k-points, spin-polarised, light settings): 2.5 min on 4 vCPUs (AMD EPYC).", "r²SCAN single point with band energies (16 atoms, 48 k-points, bands at 1 k-point, spin-polarised): 13 s on 4 vCPUs (Intel Xeon).", "r²SCAN single point with band energies, 3 runs (spin-polarised): from 9 s (16 atoms, 150 k-points, bands at 1 k-point) to 9.2 min (112 atoms, 18 k-points, bands at 22 k-points, cell with vacuum) on 16 vCPUs (Intel Xeon), summing to 16 min.", "HSE06 single point, 2 runs (spin-polarised, cell with vacuum): 11 min (48 atoms, 16 k-points) and 24 min (80 atoms, 8 k-points) on 16 vCPUs (Intel Xeon).", "HSE06 single point, unfinished (80 atoms, 4 k-points, spin-polarised, cell with vacuum): 5.0 h on 16 vCPUs (Intel Xeon).", "Together these used 109 vCPU-hours.", "These runs were for 3 cuts of its faces together."]}}